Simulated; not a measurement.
{"formula": "CaRh2Cu4", "space_group": "I4/mmm", "property": "plasma frequency and Fermi velocity", "method": {"name": "r²SCAN", "program": "The DFT code and BoltzTraP2 26.3.1", "known_error": "In our tests on 28 metals, its plasma frequencies missed the measured ones by 13% in the median and were mostly too high, most of all in the magnets Fe and FeSn, at 1.7 and 2.6 times the measured."}, "notes": ["BoltzTraP2 interpolated the bands from 196 irreducible k-points. The sums over the Fermi surface are at 300 K, without spin–orbit coupling. The plasma frequency is Drude's, unscreened. All electrons are taken to have one mean free path λ, which isn't calculated. Correlations that make electrons heavier are left out.", "These are the figures of the magnetic order that is given, and can change much with that order.", "The remaining notes are on the crystal's structure and ground state.", "r²SCAN can give a metal moments that are too large, or that the real one lacks, and can choose the wrong order."], "caution": "The crystal's structure or ground state is in some doubt; see the notes after the results.", "structure": {"cell": {"a": 6.349, "c": 5.06}, "sites": [["Ca", "2a", 0, 0, 0], ["Rh", "4d", 0, 0.5, 0.25], ["Cu", "8h", 0.3057, 0.3057, 0]], "relaxed_in": "r²SCAN", "starting_structure": "a calculated one from the Alexandria database"}, "values": {"plasma_frequency_eV": 4.53, "rms_fermi_velocity_1e5_m_per_s": 4.74, "resistivity_times_mean_free_path_1e-16_ohm_m2": 12.2, "lowest_plasma_frequency_eV": 4.38, "highest_plasma_frequency_eV": 4.81, "resistivity_times_mean_free_path_along_best_axis_1e-16_ohm_m2": 10.9, "resistivity_times_mean_free_path_along_worst_axis_1e-16_ohm_m2": 13.0, "spin_polarisation_of_current_percent": 11}, "ground_state": {"method": "r²SCAN", "program": "dft", "energy_above_hull_meV_per_atom": 80, "magnetic_order": "ferromagnetic"}, "notes_on_the_results": {"notes": ["The plasma frequency is 4.38 eV in the ab plane and 4.81 along c, with a root mean square of 4.53.", "The resistivity times λ is 13.0 × 10⁻¹⁶ Ω m² in the ab plane and 10.9 along c, with a harmonic mean of 12.2.", "The mean plasma frequency is 3.38 eV for the majority spin and 3.01 eV for the minority spin, which add in squares. In these sums the two spins have 0.25 and 0.26 states per eV and atom, with root-mean-square velocities of 5.04 and 4.43 × 10⁵ m/s. With one relaxation time, the current's spin polarisation is 11%, in favour of the majority spin.", "The remaining notes are on the crystal's structure and ground state.", "The ground state leaves out spin–orbit coupling, which is strong on Rh, and can change or remove the moments, and with them the order and any gap."]}, "run_times": {"this_property": ["r²SCAN single point with band energies, 3 runs (7 atoms, 864 k-points, spin-polarised): from 10 s (bands at 75 k-points) to 18 s (bands at 196 k-points) on 16 vCPUs, summing to 41 s.", "BoltzTraP2, band interpolation and Boltzmann transport, 2 runs (7 atoms, 14 bands): 20 s (75 irreducible k-points) and 20 s (196 irreducible k-points) on 4 vCPUs (Intel Xeon).", "Together these used 14 vCPU-minutes."]}}